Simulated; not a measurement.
{"material": "Ca(111) on LaScO₃(001) (orthorhombic perovskite structure)", "family": "metal films on oxides and halides", "design": {"metal": "Ca(111)", "substrate": "LaScO3(001)"}, "interface": "Ca(111) on LaScO₃(001) (orthorhombic perovskite structure)", "metal_structure": "fcc", "model": "A clean film on a clean face, at 0 K. It is strained to a common cell with at least six of its atoms to a layer, and never to a smaller one or a multiple of that, even where the two lattices match, so it usually meets the face at many different sites. The work of adhesion is the work to part them, or twice the metal's surface energy if that is less. The contact angle follows from it by the Young–Dupré equation.", "method": "r²SCAN+rVV10 with PAW at 450 eV, in the DFT code. The learned potential PET-MAD searched for the face's reconstruction and the film's placing, and DFT relaxed the lowest that it found, with the ceramic's lower half held and the film's outer layers rigid. There is no dipole correction. Each material's crystal and surface energy, and an insulator's band edges, were calculated once beforehand, and aren't among this design's timed runs.", "check_against_measurements": {"summary": "The work of adhesion was compared with published wetting, mostly read at second hand (Harding 1970, Ogino 1973, Li 1992, Gladkikh 2015, and others). Nearly all is of liquid drops, whose works were divided by 0.78, the median ratio of the liquids' measured tensions to the calculated surface energies. On 46 pairs, changes were 0.73 J/m² off, against 0.84 for predicting none, but changes of substrate alone were no better than predicting none, and Fe, Co and Ni on silica came out about 1 J/m² too low. So the least change is supported only for a change of metal. A single contact angle, fitted to all pairs, does better, at 0.60. Pairs that reacted in the laboratory were left out, though some are allowed here, such as Ti on MgO. The angle was not scored, and the height and the barrier are unchecked. Three pairs that were found later, on Y₂O₃ and BaTiO₃, were missed by 0.4 to 0.6 J/m², and leave those figures nearly as they are. Only 16 of the listed crystals were compared, so the rest are unchecked, as are films of Sb, Bi and compounds.", "properties": {"work of adhesion": {"bar": "missed, with an error in a change of 0.73 J/m² where at most 0.45 was allowed, and 73% of signs right where 80% were needed", "least_change_taken_as_resolved": "0.8 J/m²"}}, "failed": {"a work of adhesion's change between two substrates": "an error in a change of 0.68 J/m², against a bar of 0.45 and 0.60 for predicting no change"}}, "caution": "Some of these results are doubtful; see the notes after them.", "work_of_adhesion_J_per_m2": 1.12, "work_to_part_J_per_m2": 1.31, "work_to_part_before_sides_relax_J_per_m2": 2.51, "work_to_part_by_PET_MAD_J_per_m2": 1.12, "given_back_as_sides_relax_J_per_m2": {"film": 0.31, "ceramic": 0.88}, "contact_angle_degrees": 0, "metal_surface_energy_J_per_m2": 0.56, "ceramic_surface_energy_mean_of_both_faces_J_per_m2": 1.52, "first_layer_above_highest_ceramic_atom_angstrom": 1.53, "first_layer_to_nearest_ceramic_atom": {"Ca–O": {"least_angstrom": 2.24, "mean_angstrom": 2.3, "film_atoms": 11, "film_atoms_near_the_least": 11, "near_means_within_angstrom": 0.35}, "Ca–La": {"least_angstrom": 3.54, "mean_angstrom": 3.69, "film_atoms": 11, "film_atoms_near_the_least": 10, "near_means_within_angstrom": 0.35}, "Ca–Sc": {"least_angstrom": 3.09, "mean_angstrom": 3.66, "film_atoms": 11, "film_atoms_near_the_least": 6, "near_means_within_angstrom": 0.35}}, "in_the_top_angstrom_of_a_cell_of_the_bare_face": "3 O, 2 La and 2 Sc", "area_angstrom2": 139.9, "film_principal_strains": [0.0055, -0.0514], "angle_as_laid_between_film_shortest_in_plane_bond_and_face_shortest_repeat_degrees": 11.3, "k_mesh": [3, 2, 1], "electron_barrier_with_HSE06_edges_eV": 1.3, "ceramic_HSE06_gap_on_its_mesh_eV": 5.86, "barrier_range_over_the_middle_atoms_eV": 0.47, "barrier_definition": "The bulk's HSE06 conduction edge, lined up on the electrostatic potential at the slab's middle atoms, less the slab's r²SCAN+rVV10 Fermi level. The range is the span of those atoms' line-ups. That span is between single sites of a thin, relaxed slab, and isn't the mean's error. In 173 test designs the innermost atoms alone moved the mean by at most about 0.25 eV.", "bulk_HSE06_and_r2SCAN_edges_seconds_on_16_CPUs": 309, "crystals": ["LaScO₃ is indexed in Pnma, with a = 5.776 Å, b = 8.071 Å, c = 5.665 Å, as DFT relaxed it. It started from the Crystallography Open Database's entry 1532823, which PET-MAD relaxed first."], "structure_relaxed_by_PET_MAD": {"cell_angstrom": [[5.776, 8.071, 0.0], [-11.551, 8.071, 0.0], [0.0, 0.0, 32.979]], "elements": ["O", "O", "O", "O", "O", "O", "O", "O", "O", "La", "La", "La", "Sc", "Sc", "Sc", "Sc", "Sc", "Sc", "La", "La", "La", "O", "O", "O", "O", "O", "O", "O", "O", "O", "O", "O", "O", "O", "O", "O", "O", "O", "O", "La", "La", "La", "Sc", "Sc", "Sc", "Sc", "Sc", "Sc", "La", "La", "La", "O", "O", "O", "O", "O", "O", "O", "O", "O", "O", "O", "O", "O", "O", "O", "O", "O", "O", "La", "La", "La", "Sc", "Sc", "Sc", "Sc", "Sc", "Sc", "La", "La", "La", "O", "O", "O", "O", "O", "O", "O", "O", "O", "O", "O", "O", "O", "O", "O", "O", "O", "O", "La", "La", "La", "Sc", "Sc", "Sc", "Sc", "Sc", "Sc", "La", "La", "La", "O", "O", "O", "O", "O", "O", "O", "O", "O", "Ca", "Ca", "Ca", "Ca", "Ca", "Ca", "Ca", "Ca", "Ca", "Ca", "Ca", "Ca", "Ca", "Ca", "Ca", "Ca", "Ca", "Ca", "Ca", "Ca", "Ca", "Ca", "Ca", "Ca", "Ca", "Ca", "Ca", "Ca", "Ca", "Ca", "Ca", "Ca", "Ca", "Ca", "Ca", "Ca", "Ca", "Ca", "Ca", "Ca", "Ca", "Ca", "Ca", "Ca"], "positions_angstrom": [[-2.062, 12.186, 5.5], [-7.838, 12.186, 5.5], [-2.062, 4.114, 5.5], [-7.838, 8.003, 5.502], [3.713, 8.003, 5.502], [-2.063, 8.003, 5.502], [0.271, 10.094, 5.806], [-5.505, 10.094, 5.806], [0.271, 2.022, 5.806], [-3.078, 14.129, 6.321], [2.697, 6.058, 6.321], [-3.078, 6.058, 6.321], [-6.022, 8.155, 6.372], [5.529, 8.155, 6.372], [-0.246, 8.155, 6.372], [-6.022, 12.032, 6.371], [-0.246, 3.96, 6.371], [-0.246, 12.032, 6.371], [-3.091, 10.094, 6.149], [-8.867, 10.094, 6.149], [2.684, 10.094, 6.149], [-5.626, 14.13, 6.53], [0.149, 6.058, 6.53], [-5.626, 6.058, 6.53], [-4.145, 11.828, 7.514], [1.631, 3.757, 7.514], [-4.145, 3.757, 7.514], [-4.145, 8.366, 7.516], [-9.921, 8.366, 7.516], [1.63, 8.366, 7.516], [-1.11, 11.755, 8.126], [-6.886, 11.755, 8.126], [-1.11, 3.684, 8.126], [-1.109, 8.428, 8.128], [-6.885, 8.428, 8.128], [4.666, 8.428, 8.128], [-8.427, 6.056, 8.607], [3.124, 6.056, 8.607], [-2.651, 6.056, 8.607], [-5.522, 10.093, 9.157], [0.253, 2.021, 9.157], [0.253, 10.093, 9.157], [-2.899, 8.07, 9.166], [-8.675, 8.07, 9.166], [2.876, 8.07, 9.166], [-2.899, 12.114, 9.165], [2.877, 4.042, 9.165], [-2.899, 4.042, 9.165], [-5.967, 6.056, 9.18], [-5.967, 14.127, 9.18], [-0.192, 6.056, 9.18], [-3.073, 10.092, 9.693], [-8.848, 10.092, 9.693], [2.703, 10.092, 9.693], [-4.596, 12.525, 10.339], [1.18, 4.453, 10.339], [-4.596, 4.453, 10.339], [-10.372, 7.654, 10.339], [1.18, 7.654, 10.339], [-4.596, 7.654, 10.339], [-1.743, 12.504, 10.928], [-7.519, 12.495, 10.924], [-1.742, 4.42, 10.916], [-7.514, 7.672, 10.92], [4.029, 7.68, 10.92], [-1.744, 7.697, 10.915], [-0.204, 10.098, 11.578], [-5.975, 10.087, 11.542], [-0.206, 2.011, 11.558], [-3.112, 14.139, 11.974], [2.673, 6.054, 11.995], [-3.105, 6.054, 11.971], [-5.784, 8.05, 12.016], [5.759, 8.049, 11.995], [-0.006, 8.05, 11.993], [-5.79, 12.119, 11.995], [-0.005, 4.046, 11.981], [-0.008, 12.139, 11.998], [-2.669, 10.058, 12.006], [-8.432, 10.081, 12.029], [-2.672, 2.01, 12.027], [-5.569, 14.119, 12.522], [0.216, 6.051, 12.505], [-5.552, 6.06, 12.564], [-4.074, 11.689, 13.203], [1.71, 3.652, 13.19], [-4.074, 3.646, 13.187], [-4.091, 8.505, 13.244], [-9.858, 8.441, 13.204], [1.679, 8.463, 13.231], [-1.134, 11.793, 13.806], [-6.914, 11.73, 13.763], [-1.13, 3.664, 13.749], [-1.178, 8.424, 13.74], [-6.942, 8.454, 13.747], [4.601, 8.416, 13.778], [-8.433, 6.05, 14.5], [3.092, 6.05, 14.488], [-2.652, 6.064, 14.392], [-5.511, 10.064, 14.72], [0.292, 2.004, 14.67], [0.211, 10.073, 14.668], [-2.865, 8.081, 14.91], [-8.628, 8.091, 14.885], [2.874, 8.135, 14.943], [-2.926, 12.081, 14.823], [2.92, 3.997, 14.866], [-2.853, 4.025, 14.842], [-5.804, 5.964, 14.908], [-5.866, 14.176, 14.856], [-0.042, 6.014, 14.824], [-3.099, 10.103, 15.43], [-8.941, 10.081, 15.324], [-3.266, 2.037, 15.39], [-4.553, 12.58, 16.114], [1.208, 4.386, 16.141], [-4.399, 4.467, 16.138], [-10.358, 7.694, 16.15], [1.218, 7.54, 16.145], [-4.581, 7.611, 16.15], [-6.023, 20.129, 17.864], [-0.284, 24.27, 17.882], [-3.199, 22.105, 17.375], [-9.146, 22.235, 17.518], [-9.467, 18.8, 17.563], [-5.862, 23.996, 17.925], [-11.732, 24.318, 17.898], [-14.786, 22.199, 17.37], [-8.46, 26.274, 17.671], [-14.656, 26.213, 17.586], [-11.665, 28.25, 17.894], [-4.489, 21.644, 21.065], [-5.508, 18.002, 21.092], [-0.792, 22.338, 21.059], [-7.17, 24.605, 21.172], [-8.186, 20.874, 21.016], [-3.443, 25.244, 20.969], [-9.739, 27.508, 21.079], [-10.727, 23.793, 21.228], [-6.121, 28.303, 20.391], [-13.369, 26.758, 21.078], [-14.483, 23.158, 20.965], [-2.826, 23.213, 24.276], [-3.877, 19.544, 24.276], [-4.927, 15.875, 24.276], [-5.452, 26.148, 24.276], [-6.502, 22.479, 24.276], [-7.552, 18.81, 24.276], [-8.077, 29.083, 24.276], [-9.127, 25.414, 24.276], [-10.178, 21.745, 24.276], [-11.753, 28.349, 24.276], [-12.803, 24.68, 24.276], [-5.977, 20.278, 27.479], [-1.251, 24.68, 27.479], [-2.302, 21.011, 27.479], [-8.602, 23.212, 27.479], [-9.652, 19.544, 27.479], [-4.927, 23.946, 27.479], [-11.228, 26.148, 27.479], [-12.278, 22.479, 27.479], [-7.552, 26.881, 27.479], [-14.903, 25.414, 27.479], [-10.178, 29.816, 27.479]]}, "structure_relaxed_by_DFT": {"cell_angstrom": [[5.776, 8.071, 0.0], [-11.551, 8.071, 0.0], [0.0, 0.0, 32.979]], "elements": ["O", "O", "O", "O", "O", "O", "O", "O", "O", "La", "La", "La", "Sc", "Sc", "Sc", "Sc", "Sc", "Sc", "La", "La", "La", "O", "O", "O", "O", "O", "O", "O", "O", "O", "O", "O", "O", "O", "O", "O", "O", "O", "O", "La", "La", "La", "Sc", "Sc", "Sc", "Sc", "Sc", "Sc", "La", "La", "La", "O", "O", "O", "O", "O", "O", "O", "O", "O", "O", "O", "O", "O", "O", "O", "O", "O", "O", "La", "La", "La", "Sc", "Sc", "Sc", "Sc", "Sc", "Sc", "La", "La", "La", "O", "O", "O", "O", "O", "O", "O", "O", "O", "O", "O", "O", "O", "O", "O", "O", "O", "O", "La", "La", "La", "Sc", "Sc", "Sc", "Sc", "Sc", "Sc", "La", "La", "La", "O", "O", "O", "O", "O", "O", "O", "O", "O", "Ca", "Ca", "Ca", "Ca", "Ca", "Ca", "Ca", "Ca", "Ca", "Ca", "Ca", "Ca", "Ca", "Ca", "Ca", "Ca", "Ca", "Ca", "Ca", "Ca", "Ca", "Ca", "Ca", "Ca", "Ca", "Ca", "Ca", "Ca", "Ca", "Ca", "Ca", "Ca", "Ca", "Ca", "Ca", "Ca", "Ca", "Ca", "Ca", "Ca", "Ca", "Ca", "Ca", "Ca"], "positions_angstrom": [[-2.062, 12.186, 5.5], [-7.838, 12.186, 5.5], [-2.062, 4.114, 5.5], [-7.838, 8.003, 5.502], [3.713, 8.003, 5.502], [-2.063, 8.003, 5.502], [0.271, 10.094, 5.806], [-5.505, 10.094, 5.806], [0.271, 2.022, 5.806], [-3.078, 14.129, 6.321], [2.697, 6.058, 6.321], [-3.078, 6.058, 6.321], [-6.022, 8.155, 6.372], [5.529, 8.155, 6.372], [-0.246, 8.155, 6.372], [-6.022, 12.032, 6.371], [-0.246, 3.96, 6.371], [-0.246, 12.032, 6.371], [-3.091, 10.094, 6.149], [-8.867, 10.094, 6.149], [2.684, 10.094, 6.149], [-5.626, 14.13, 6.53], [0.149, 6.058, 6.53], [-5.626, 6.058, 6.53], [-4.145, 11.828, 7.514], [1.631, 3.757, 7.514], [-4.145, 3.757, 7.514], [-4.145, 8.366, 7.516], [-9.921, 8.366, 7.516], [1.63, 8.366, 7.516], [-1.11, 11.755, 8.126], [-6.886, 11.755, 8.126], [-1.11, 3.684, 8.126], [-1.109, 8.428, 8.128], [-6.885, 8.428, 8.128], [4.666, 8.428, 8.128], [-8.427, 6.056, 8.607], [3.124, 6.056, 8.607], [-2.651, 6.056, 8.607], [-5.522, 10.093, 9.157], [0.253, 2.021, 9.157], [0.253, 10.093, 9.157], [-2.899, 8.07, 9.166], [-8.675, 8.07, 9.166], [2.876, 8.07, 9.166], [-2.899, 12.114, 9.165], [2.877, 4.042, 9.165], [-2.899, 4.042, 9.165], [-5.967, 6.056, 9.18], [-5.967, 14.127, 9.18], [-0.192, 6.056, 9.18], [-3.073, 10.092, 9.693], [-8.848, 10.092, 9.693], [2.703, 10.092, 9.693], [-4.596, 12.525, 10.339], [1.18, 4.453, 10.339], [-4.596, 4.453, 10.339], [-10.372, 7.654, 10.339], [1.18, 7.654, 10.339], [-4.596, 7.654, 10.339], [-1.73, 12.525, 10.882], [-7.504, 12.53, 10.872], [-1.721, 4.461, 10.858], [-7.501, 7.637, 10.87], [4.04, 7.659, 10.876], [-1.73, 7.671, 10.868], [-0.176, 10.095, 11.499], [-5.958, 10.085, 11.474], [-0.177, 2.01, 11.482], [-3.125, 14.126, 11.994], [2.65, 6.058, 12.002], [-3.129, 6.056, 11.965], [-5.798, 8.048, 12.03], [5.755, 8.055, 12.01], [-0.017, 8.058, 12.009], [-5.799, 12.112, 12.005], [-0.016, 4.042, 11.995], [-0.015, 12.129, 12.015], [-2.66, 10.074, 12.055], [-8.428, 10.079, 12.071], [-2.659, 1.99, 12.071], [-5.602, 14.12, 12.526], [0.171, 6.05, 12.521], [-5.6, 6.052, 12.588], [-4.055, 11.738, 13.148], [1.722, 3.68, 13.146], [-4.042, 3.684, 13.117], [-4.083, 8.474, 13.185], [-9.843, 8.413, 13.158], [1.703, 8.411, 13.181], [-1.169, 11.707, 13.747], [-6.951, 11.68, 13.7], [-1.16, 3.587, 13.677], [-1.208, 8.502, 13.68], [-6.996, 8.521, 13.663], [4.58, 8.485, 13.703], [-8.448, 6.036, 14.465], [3.104, 6.046, 14.428], [-2.64, 6.07, 14.335], [-5.629, 10.062, 14.831], [0.201, 2.006, 14.8], [0.141, 10.066, 14.797], [-2.946, 8.084, 14.856], [-8.693, 8.08, 14.836], [2.842, 8.116, 14.898], [-2.979, 12.067, 14.825], [2.848, 4.004, 14.826], [-2.894, 4.033, 14.767], [-5.9, 5.923, 14.978], [-5.941, 14.131, 14.878], [-0.139, 6.046, 14.872], [-3.151, 10.088, 15.383], [-8.93, 10.081, 15.285], [-3.226, 2.025, 15.304], [-4.53, 12.568, 16.122], [1.239, 4.424, 16.115], [-4.361, 4.448, 16.104], [-10.328, 7.678, 16.128], [1.259, 7.559, 16.131], [-4.548, 7.576, 16.121], [-5.864, 20.129, 17.936], [-0.195, 24.27, 17.905], [-3.157, 22.115, 17.312], [-9.042, 22.2, 17.399], [-9.211, 18.805, 17.485], [-5.738, 24.07, 17.972], [-11.608, 24.263, 17.941], [-14.744, 22.222, 17.283], [-8.432, 26.309, 17.595], [-14.499, 26.175, 17.528], [-11.563, 28.261, 17.962], [-4.408, 21.7, 21.078], [-5.441, 18.028, 21.107], [-0.753, 22.353, 21.094], [-7.099, 24.674, 21.188], [-8.14, 20.959, 21.001], [-3.352, 25.332, 20.972], [-9.65, 27.533, 21.11], [-10.671, 23.821, 21.252], [-6.059, 28.366, 19.952], [-13.341, 26.764, 21.089], [-14.445, 23.165, 20.929], [-2.798, 23.241, 24.283], [-3.848, 19.572, 24.283], [-4.898, 15.903, 24.283], [-5.423, 26.176, 24.283], [-6.473, 22.507, 24.283], [-7.523, 18.838, 24.283], [-8.048, 29.111, 24.283], [-9.098, 25.442, 24.283], [-10.149, 21.773, 24.283], [-11.724, 28.377, 24.283], [-12.774, 24.708, 24.283], [-5.948, 20.306, 27.486], [-1.222, 24.708, 27.486], [-2.273, 21.039, 27.486], [-8.573, 23.241, 27.486], [-9.624, 19.572, 27.486], [-4.898, 23.974, 27.486], [-11.199, 26.176, 27.486], [-12.249, 22.507, 27.486], [-7.523, 26.909, 27.486], [-14.874, 25.442, 27.486], [-10.149, 29.844, 27.486]]}, "work_of_adhesion_is_capped": "The calculated work to part is larger than the metal's own work of cohesion, so the work of adhesion is the latter. The work to part is the interface's, and a margin of under about 0.1 J/m² doesn't settle which would break first.", "notes_on_the_results": {"warnings": ["The first layer's atoms have moved sideways against one another by 1.3 Å in rms, so that layer has turned or rearranged under the rest of the film, and the results are for that structure. In PET-MAD this placing takes 1.12 J/m² to part, against a median of 1.11 for all 16.", "The ceramic's top, from which the height is taken, is at its highest O, and 0.44 Å above the bare face's. Of the atoms in its outer 1 Å, 6 of 9 O have risen by 0.41 to 0.44 Å and 3 of 6 La have sunk by 0.19 to 0.23 Å. The rest have kept their heights within 0.1 Å.", "Relaxed from where they part, the two sides would give 1.43 J/m². The work to part is less, since a side lies lower when it's relaxed as it was first made."]}, "run_times": ["search of a film's placings with PET-MAD (164 atoms): 370 s on 16 vCPUs (AMD EPYC).", "r²SCAN+rVV10 relaxation of a slab, 6 runs (44 to 164 atoms): 30 to 2,546 s each on 16 vCPUs (AMD EPYC, Intel Xeon).", "r²SCAN+rVV10 levels of a slab (164 atoms): 163 s on 16 vCPUs (AMD EPYC)."]}